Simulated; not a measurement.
{"formula": "La3NiWO6S3", "space_group": "P6_3/m", "property": "surface energy and work function", "of": {"face": "(0 0 0 1)", "terminations": ["Ni, with 3 O at 0.14 Å beneath it as cut", "3 O, with La3WS3 at 1.24 Å beneath it as cut"]}, "method": {"name": "r²SCAN on a slab", "program": "dft", "known_error": "In our r²SCAN tests on four faces of Fe and Ni, work functions were 0.25 to 1.0 eV too low, and Fe's mean surface energy matched measurement; other magnets' are untested."}, "notes": ["The slab was started in the crystal's magnetic order, and no other was tried at the face.", "The surface stress is rough: in our test on one face of a metal, it went from 0.8 to 1.9 N/m with the mesh and the thickness.", "The moments are sizes, for each element's outermost atoms, however deep those lie. Each is within a sphere whose radius is about 0.4 of its atom's shortest bond, so a change in that bond at the face changes the value by that alone.", "The cut breaks 15.6 La–O (2.45 to 2.71 Å), 7.8 La–S (3.19 Å), 3.9 Ni–S (2.33 Å) and 1.3 Ni–Ni (2.76 Å) bonds per nm², for the two new faces together.", "The slab's two sides differ, so its energy and stress are their means, and any pair of numbers is in the order of the terminations.", "The slab is bare and stoichiometric. A learned potential (PET-OMat) chose its cut and starting positions, from which r²SCAN relaxed it, with its middle held. A reconstruction may have been missed, and no other thickness was tried.", "The values leave out spin–orbit coupling.", "The remaining notes are on the crystal's structure and ground state.", "Without a U, r²SCAN can turn an insulating oxide or halide with moments into a metal.", "r²SCAN can give a metal moments that are too large, or that the real one lacks, and can choose the wrong order."], "caution": "Some of these results are doubtful; see the notes after them.", "structure": {"cell": {"a": 9.415, "c": 5.526}, "sites": [["La", "6h", 0.4056, 0.0896, 0.25], ["Ni", "2b", 0, 0, 0], ["W", "2c", "1/3", "2/3", 0.25], ["O", "12i", 0.1627, 0.5273, 0.0257], ["S", "6h", 0.0451, 0.8265, 0.25]], "relaxed_in": "r²SCAN", "starting_structure": "a calculated one from the Alexandria database", "slab": {"atoms": 56, "thickness_A": 11.1, "surface_cell": {"a": 9.41, "b": 9.41, "gamma": 120.0}}}, "values": {"mean_surface_energy_J_per_m2": 1.08, "work_function_eV": null, "mean_tensile_surface_stress_averaged_over_directions_N_per_m": -0.1, "outer_atoms_move_out_from_slab_middle_A": [{"Ni": -0.13}, {"O": -0.25}], "moment_within_spheres_of_topmost_atoms_μB": [{"Ni": 1.19}, {"Ni": 0.04}], "their_moment_within_spheres_in_the_crystal_μB": [{"Ni": 0.69}, {"Ni": 0.69}]}, "ground_state": {"method": "r²SCAN", "program": "dft", "energy_above_hull_meV_per_atom": 0, "magnetic_order": "ferromagnetic", "kind_of_order_is_decided_in_this_method": false}, "notes_on_the_results": {"notes": ["The crystal has next to no gap, but the slab has one of 0.27 eV, and its Fermi level is taken at the middle of that. So its levels are unreliable, and aren't given as values.", "The remaining notes are on the crystal's structure and ground state.", "The magnetic order is undecided, since the lowest states are too close to rank with confidence."]}, "run_times": {"this_property": ["The learned potential PET-OMat, first guess at the structure, which DFT may not use (28 atoms): 9 s on 4 vCPUs (AMD EPYC).", "The learned potential PET-OMat, screening and relaxations of candidate slabs, 4 runs: from 46 s (at most 96 atoms, 1 face) to 7.7 min (at most 200 atoms, 9 faces) on 16 vCPUs, summing to 12 min.", "r²SCAN relaxation in a fixed cell, 3 runs (spin-polarised, cell with vacuum, 7 steps): from 3.4 min (56 atoms, 16 k-points) to 7.8 min (56 atoms, 28 k-points) on 16 vCPUs (Intel Xeon), summing to 17 min.", "r²SCAN single point, 6 runs (spin-polarised): from 53 s (28 atoms, 432 k-points) to 4.6 min (84 atoms, 40 k-points, cell with vacuum) on 16 vCPUs (Intel Xeon), summing to 22 min.", "r²SCAN single point with band energies, 2 runs (spin-polarised, cell with vacuum): 5.0 min (56 atoms, 36 k-points, bands at 6 k-points) and 5.2 min (84 atoms, 40 k-points, bands at 18 k-points) on 16 vCPUs (Intel Xeon).", "Together these used 16 vCPU-hours.", "These runs were for 3 cuts of its faces together."]}}